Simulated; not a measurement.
{"formula": "Cs2RbRh3F12", "space_group": "R-3m", "property": "spin–orbit splittings at the band edges", "method": {"name": "r²SCAN with spin–orbit coupling", "program": "dft", "known_error": "In our tests on 11 semiconductors with no atom heavier than tellurium, r²SCAN's split-off energies were typically 5% under the measured ones (in Carrier and Wei, arXiv:cond-mat/0403409), while its gaps are usually too narrow, and its spin splittings have had only one test against measurement (Sakano et al., arXiv:1205.3005)."}, "notes": ["The bands, and so the gap, were made self-consistent with spin–orbit coupling, with no atom moved.", "The crystal has an inversion, which with time reversal keeps every level twofold, so no band's spins are split.", "Coordinates of k are in the reciprocal axes of the conventional cell.", "The remaining notes are on the crystal's structure and ground state.", "In our tests on compounds of Rh, Ir, Pd, Pt or Au with oxygen or a halogen, the gap in r²SCAN was typically 30 to 50% narrower than HSE06's, which may itself be too wide."], "structure": {"cell": {"a": 7.401, "c": 19.518}, "sites": [["Cs", "6c", 0, 0, 0.3818], ["Rb", "3a", 0, 0, 0], ["Rh", "9d", 0.5, 0, 0.5], ["F", "18h", 0.1346, 0.8654, 0.1488], ["F", "18h", 0.1428, 0.8572, 0.7341]], "relaxed_in": "r²SCAN", "starting_structure": "a calculated one from the Alexandria database"}, "values": {"r²SCAN_gap_without_the_coupling_eV": 1.42, "r²SCAN_gap_with_the_coupling_eV": 1.31, "valence_top_at": "zone-boundary point k = (0, 0, 1.5)", "conduction_bottom_at": "zone-boundary point k = (0, 0, 1.5)", "valence_spin_splitting_meV": 0, "valence_spin_splitting_coefficient_α_eV_Å": 0, "conduction_spin_splitting_meV": 0, "conduction_spin_splitting_coefficient_α_eV_Å": 0}, "ground_state": {"method": "r²SCAN", "program": "dft", "energy_above_hull_meV_per_atom": 0, "magnetic_order": "none"}, "notes_on_the_results": {"notes": ["Without the coupling, the valence edge at the zone-boundary point k = (0, 0, 1.5) has three levels within 44 meV. With it, the second pair of levels there lies 89 meV lower than the first, and the third 158 meV lower. The closest fit to one threefold level has a split-off energy of 118 meV, with the reverse of the coupling's sign in p orbitals. That doesn't count as a value, since the fit misses one of the levels by 22 meV.", "Without the coupling, the conduction edge isn't a threefold level that lies clear of the other bands, so it gets no split-off energy."]}, "run_times": {"this_property": ["r²SCAN+SOC single point with band energies (18 atoms, 3×3×3 k-mesh, with a search for the band edges over many further k-points): 9 s on 16 vCPUs (AMD EPYC)."]}}